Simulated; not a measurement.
{"what": "the O 1s XPS line at a defect", "defect": "a vacancy of O", "place": "4.2 Å from the electrode's outer plane at interface 2, in the monoclinic ZrO₂", "stack": "monoclinic ZrO₂(010) between TiN(001) electrodes with 5.5 more O per nm²", "series": ["XPS lines: A vacancy of O (3-fold in the interior), in a stack of monoclinic ZrO₂(010) between TiN(001) electrodes with 5.5 more O per nm², by its depth"], "model": "The clean cell has 300 atoms and an area of 108 Å², with sides of 10.7 and 10.8 Å. It repeats the electrode and the oxide with no vacuum, so it's a shorted capacitor with two interfaces, whose outer planes of metal are 22.0 Å apart. The electrode is 5 atomic planes of rock-salt TiN(001). It's strained by +3.3% and −2.3% in the plane, to fit the oxide, which has r²SCAN's lattice. The oxide has 6 O atoms beyond its formula for each interface. From interface 1 to 2, its planes of 8 cations have 14, 16, 16, 16, 16, 16, 16 and 14 O atoms before, between and after them. The learned potential PET-MAD annealed its faces from 2200 K, with springs that kept the electrode whole and the layers from mixing. r²SCAN took the lowest of 3 such stacks, tried 14 local disturbances on it (none of the last round lowered it by over 0.06 eV), and relaxed its atoms and period. It is one model, and a real interface has many structures.", "method": "XPS binding energies by ΔSCF in VASP 6.6.1, with plane waves to 420 eV and PAW potentials, in the meta-GGA r²SCAN, the meta-GGA LAK and the GGA PBEsol, each self-consistent. A binding energy is the total energy with one core electron taken from one atom, less the ground state's, with the atoms held. The valence electrons relax about the hole. The hole is spherical and has no spin, and the other core electrons are frozen, so there are no multiplets, spin–orbit splittings, satellites or widths. The structures were relaxed beforehand in our DFT code's r²SCAN. The runs have the one k-point (¼, ¼, 0), 0.2 eV of Gaussian smearing and no spin. The electron goes to the Fermi level, so the cell stays neutral. The hole's periodic images are removed by this study's own model of a Gaussian charge between grounded plates, with the oxide's calculated optical permittivity. The metal's electrons screen the hole, partly on its own atom, whose gain is counted in the bands within about 1 eV of the Fermi level. Holes are made only in the metal and within about 5.5 Å of it, since in so small a cell a further one and its images can pull the oxide's conduction band down to the Fermi level. The defect has the lowest form that a search found near its site, from starts that were built by rule or proposed by learned potentials. It's named as it was built, and its bonds show what it became. Only a few of the added and near atoms have a hole. Most near ones were picked for a bond to an added atom or for the largest change of their potential in our DFT code, so they aren't typical. The Fermi level sets its charge. Its own images are removed by that model too, with the static permittivity and a charge that is fitted to the far atoms' levels. The PAW files are N, O, Ti_sv and Zr_sv. Where mixing didn't settle, a run went on by direct minimisation, and any error from FEXCP is that first try's.", "known_errors": "Against measurements, this study's HSE06 values (r²SCAN's at metals) were off on average by 0.32 eV (28.4%) in 55 shifts of atoms at interfaces or defects (with the right sign in 50 of the 51 of 0.3 eV or more), 0.33 eV (12.1%) in 16 shifts between layers (with the right sign in 16 of the 16 of 0.3 eV or more) and 0.42 eV (42% of a typical shift of 1 eV) in 38 lines counted from another element's or from a metal's Fermi level. Our marks are 25% with nine right signs in ten for each of the first two groups, and 0.5 eV for the third. By those, the first misses. Without GeO₂'s values, whose miss led us to change Ge's PAW file, the first group was 0.29 eV (26.6%) off, and the first misses. 49 more measured values have no calculated one. A measured peak's assignment to a bonding is itself often inferred, and some were measured on another shell, as Ga's and Ge's 3d. Of the shifts in the first two groups, O's 12 were 0.50 eV (32.1%) off. As a test of the frozen core, HSE06's shifts between gas molecules were set against all-electron ΔSCF in PySCF: O 1s was, on average over 15 shifts, 0.02 eV (1%) off. The oxide's binding energies include this model's interface dipole, and are probably too high: against 18 measurements, such stacks' barriers for electrons in our DFT code's HSE06 were 0.8 eV off on average (25%) with oxidised interfaces and 1.3 eV (42%) with stoichiometric ones, mostly too low. In r²SCAN, in two stacks on Ru, a 4 × 4 mesh of k-points lowered the metal's line by 0.12 to 0.13 eV, which can be most of a metal atom's shift, and six of the oxide's by up to 0.06 eV (6% of a shift of 1 eV). In four stacks, twice the area moved eight of the oxide's lines by −0.07 to +0.12 eV. It raised most those whose hole draws part of an electron into the oxide, as happens where the barrier is low. ", "conventions": "A shift is positive where the binding energy is higher, and counts from a layer's mean line in the clean stack: O 1s from that of the monoclinic ZrO₂(010). A mean line is that of the layer's regular inner atoms, with their mean initial state and the mean screening of up to three of them. In the oxide they are those 3 to 5.5 Å from the metal, which screens them more than it would a thick film, and so unevenly that this zero is uncertain by a few tenths of an eV. A shift's initial-state part is that of the core's Kohn–Sham level in the ground state, and its final-state part is the rest, which comes from how the hole is screened. Each binding energy is calculated as a difference from the same line in a gas, and put on an absolute scale by the measured O 1s at 539.9 eV in H₂O (as given in Huang, J. Chem. Theory Comput., 20, 7990, 2024). A shift uses no measured value. Bader charges are our DFT code's, in r²SCAN, without the hole. Atoms keep their numbers in the clean stack. A depth counts from the plane that divides two layers, which an interface's own atoms can lie on either side of. Added atoms follow the last. A change is an atom's binding energy with the defect, less its own in the clean stack. Places in Å count from the defect's centre, with z across the layers.", "mean_lines_of_the_clean_stack": [{"line": "O 1s", "layer": "monoclinic ZrO₂(010)", "inner_atoms": 32, "of_which_a_hole_counts_in_the_mean": 3, "shift_eV": "the zero", "O 1s binding energy from the Fermi level, eV": {"r²SCAN": 530.52, "LAK": 530.48, "PBEsol": 530.59}, "standard_deviation_of_their_initial_state_shifts_in_PBEsol_eV": 0.24, "part of the line that is screening by the other layers, in the continuum model, eV": -0.26}], "the_same_atoms_in_the_clean_stack": [{"atom": "O281", "place": "1.8 Å into the monoclinic ZrO₂(010) from the electrode's outer plane at interface 2", "bonds_angstrom": {"Ti15": 1.877, "Zr277": 1.972, "Zr273": 2.402}, "bond_angles_degrees": [99, 119, 141], "bader_charge": -1.23, "O 1s shift, eV": {"r²SCAN": -0.48, "LAK": -0.45, "PBEsol": -0.45}, "parts_of_PBEsol's_shift_eV": {"initial_state": -0.05, "final_state": -0.4}, "O 1s binding energy from the Fermi level, eV": {"r²SCAN": 530.04, "LAK": 530.04, "PBEsol": 530.14}, "its_gain_of_electrons_with_the_hole_in_r²SCAN": 0.0}], "with_the_defect": [{"place": "4.2 Å into the monoclinic ZrO₂(010) from the electrode's outer plane at interface 2", "broken_bonds_angstrom": {"Ti15–O281": 2.94}, "atoms_with_a_hole": [{"atom": "O281", "which": "1.6 Å from the defect's centre", "place": "2.6 Å into the monoclinic ZrO₂(010) from the electrode's outer plane at interface 2", "bonds_angstrom": {"Zr277": 1.908, "Zr273": 2.054}, "bond_angles_degrees": [139], "bader_charge": -1.28, "O 1s shift, eV": {"r²SCAN": 0.11, "LAK": 0.22, "PBEsol": 0.02}, "parts_of_PBEsol's_shift_eV": {"initial_state": 0.17, "final_state": -0.15}, "O 1s binding energy from the Fermi level, eV": {"r²SCAN": 530.63, "LAK": 530.7, "PBEsol": 530.62}, "its_gain_of_electrons_with_the_hole_in_r²SCAN": 0.0, "change_eV": {"r²SCAN": 0.58, "LAK": 0.66, "PBEsol": 0.48}, "parts_of_PBEsol's_change_eV": {"initial_state": 0.22, "final_state": 0.26}}], "near_atoms_angstrom": {"O281": [-0.29, 0.24, 1.57], "Zr273": [-1.62, -1.18, 0.94], "Zr254": [1.17, -1.37, -1.47], "O264": [-0.3, -2.33, -0.36], "Zr277": [0.0, 2.12, 1.39], "O246": [0.9, 0.47, -2.33], "O258": [2.58, -0.17, -0.46], "O257": [-2.56, -0.14, -0.62], "O261": [-1.4, 2.43, -0.25], "O266": [1.25, 2.58, -0.24], "O298": [-0.61, -2.57, 2.15], "Zr249": [-2.62, 1.55, -1.77], "Zr250": [2.68, 1.51, -1.76], "O268": [2.34, -2.73, -0.28], "O242": [-0.24, -2.18, -2.91], "O286": [2.14, -2.03, 2.21], "O233": [-1.69, 0.49, -3.29]}, "PBEsol's initial-state changes of the near atoms' lines, with no hole, eV": {"O281 1s": 0.22, "Zr273 3d": -0.16, "Zr254 3d": 0.16, "O264 1s": 0.25, "Zr277 3d": -0.05, "O246 1s": 0.26, "O258 1s": 0.16, "O257 1s": 0.2, "O261 1s": -0.05, "O266 1s": 0.13, "O298 1s": -0.01, "Zr249 3d": 0.09, "Zr250 3d": 0.19, "O268 1s": 0.07, "O242 1s": 0.12, "O286 1s": 0.01, "O233 1s": 0.01}}], "median minutes for one hole on 32 CPUs, with each functional starting from the last one's orbitals": {"PBEsol": 13.9, "r²SCAN": 9.4, "LAK": 8.2}, "run_times": ["single points of the ground state in VASP, in PBEsol, then r²SCAN, then LAK, 2 runs (299 to 300 atoms): 1,708 to 2,150 s each on 32 vCPUs (AMD EPYC, Intel Xeon).", "single points with a core hole in VASP, in PBEsol, then r²SCAN, then LAK, 5 runs (299 to 300 atoms): 1,731 to 2,770 s each on 32 vCPUs (AMD EPYC)."]}